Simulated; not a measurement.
{"formula": "SrAl2As2O7", "space_group": "R32", "property": "elastic stiffness", "method": {"name": "r²SCAN, from the stresses under strains of about 1% with the atoms relaxed, at 0 K", "program": "dft", "known_error": "In our tests of r²SCAN on semiconductors and insulators without moments, the bulk modulus was typically 6% from the measured one (167 crystals), and the shear modulus 4%, mostly too high (57)."}, "notes": ["The constants are the independent ones, in Voigt's notation, with x along a and y in the plane of a and b.", "The first three moduli are a polycrystal's, as Hill's means of Reuss's and Voigt's bounds, and they give the sound speeds and the Debye temperature. The hydrostatic bulk modulus is a single crystal's, in the limit of zero pressure. The minimum conductivity is Cahill's estimate of what vibrations alone would carry in the same solid fully disordered, at high temperature, and isn't the crystal's.", "An elastically stable crystal can still have unstable vibrations.", "The remaining notes are on the crystal's structure and ground state.", "The gap in r²SCAN is typically 20 to 30% too narrow, by our tests."], "values": {"bulk_modulus_GPa": 72.2, "shear_modulus_GPa": 27.5, "young_modulus_GPa": 73.3, "poisson_ratio": 0.33, "elastically_stable": true, "elastic_constants_GPa": {"C11": 143, "C12": 67.8, "C13": 34.9, "C33": 106, "C44": 16.0, "C14": 4.7}, "density_g_per_cm3": 3.63, "hydrostatic_bulk_modulus_GPa": 70.3, "bulk_modulus_bounds_GPa": [70.3, 74.2], "shear_modulus_bounds_GPa": [24.1, 31.0], "universal_anisotropy_index": 1.5, "bulk_over_shear_modulus": 2.63, "young_moduli_along_x_y_z_GPa": [105, 105, 94.3], "linear_compressibilities_along_x_y_z_per_TPa": [3.56, 3.56, 7.1], "longitudinal_sound_speed_km_per_s": 5.48, "transverse_sound_speed_km_per_s": 2.75, "mean_sound_speed_km_per_s": 3.09, "debye_temperature_K": 370, "minimum_lattice_thermal_conductivity_W_per_m_K": 0.99}, "structure": {"cell": {"a": 5.2, "c": 23.623}, "sites": [["Sr", "3a", 0, 0, 0], ["Al", "6c", 0, 0, 0.4283], ["As", "6c", 0, 0, 0.2284], ["O", "3b", 0, 0, 0.5], ["O", "18f", 0.0123, 0.4052, 0.9334]], "relaxed_in": "r²SCAN", "starting_structure": "a calculated one from the Open Quantum Materials Database"}, "ground_state": {"method": "r²SCAN", "program": "dft", "energy_above_hull_meV_per_atom": 1, "magnetic_order": "none"}, "run_times": {"this_property": ["r²SCAN relaxation in a fixed cell for the elastic constants, 5 runs (12 atoms, 108 k-points): from 8 s (1 step) to 68 s (5 steps) on 4 vCPUs, summing to 2.9 min."]}}